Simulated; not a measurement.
{"formula": "Ag6ZnSb", "space_group": "P4/mmm", "property": "optical response and colour of a metal", "method": {"name": "r²SCAN", "program": "dft", "known_error": "In our tests on 21 metals, its reflectance near 633 nm missed the measured one by 4 percentage points in the median, but by 19 to 28 in copper, TiN and AuAl₂, and in an earlier test by 38 in VN."}, "notes": ["The spectrum is that of independent particles, without local fields or spin–orbit coupling. The free electrons' damping isn't calculated, but taken as 0.1 eV. The transitions between bands are smeared by 0.1 eV, and their lifetimes, which would smooth peaks and dips, are left out.", "A reflectance is a flat surface's at normal incidence, and the colour is that of its mirror reflection in daylight. They and ε are means over polarisations. The film is free-standing and has that mean ε, and the sunlight is AM1.5G. The sphere is far smaller than the wavelength, and a value for a range is a mean over photon energy.", "r²SCAN puts the filled d bands of Ag too high, so any transitions from them begin too low, in a true metal by some tenths of an eV.", "The lowest plasmon is taken as the first energy at which ε₁ rises through zero with an ε₂ under 2, or under 5 if that zero is sharp."], "structure": {"cell": {"a": 5.859, "c": 4.184}, "sites": [["Ag", "2e", 0, 0.5, 0.5], ["Ag", "4j", 0.2397, 0.2397, 0], ["Zn", "1b", 0, 0, 0.5], ["Sb", "1d", 0.5, 0.5, 0.5]], "relaxed_in": "r²SCAN", "starting_structure": "a calculated one from the Alexandria database"}, "values": {"unscreened_plasma_energy_of_free_electrons_eV": 6.68, "least_unscreened_plasma_energy_over_polarisations_eV": 6.57, "polarisation_of_plasmon_and_onset": "none, as they are those of the mean ε", "lowest_plasmon_eV": null, "interband_onset_eV": null, "reflectance_percent": {"450 nm": 57, "550 nm": 71, "633 nm": 78, "650 nm": 79}, "permittivity_at_633_nm": {"ε1": -16, "ε2": 11}, "interband_ε2": {"0.5 eV": 66, "0.75 eV": 63, "1 eV": 49, "1.25 eV": 27, "1.5 eV": 17, "2 eV": 9.8, "3 eV": 8.2, "5 eV": 4.4}, "plasmonic_quality_−ε1/ε2_at_633_nm": 1.5, "colour_CIELAB": {"L*": 88, "a*": 2, "b*": 12, "C*": 12}, "sunlight_absorbed_by_an_opaque_piece_percent": 23, "daylight_through_a_10_nm_film_percent": 36, "width_of_hyperbolic_range_eV": 0.0, "absorption_of_a_small_sphere_in_water_um2_per_um3": {"400 to 700 nm": 22, "700 to 1350 nm": 2.4}, "mean_interband_ε2_from_800_to_2500_nm": 44}, "ground_state": {"method": "r²SCAN", "program": "dft", "energy_above_hull_meV_per_atom": 70, "magnetic_order": "none"}, "notes_on_the_results": {"notes": ["The free electrons' plasma energy is 6.68 eV (6.6 across c and 6.9 along c). The mean ε₁ first rises through zero at 8.28 eV, but with an ε₂ of 2.3 that is too damped to count as a plasmon. With such a loss a zero counts only if its width is under a fifth of its energy, and this one's width is more than that energy. The mean ε has no plasmon up to 22 eV.", "The mean ε₂ of the transitions between bands is already over 1 at 0.3 eV, the lowest energy that is looked at, so no onset is given.", "At 633 nm, depending on the polarisation, it reflects 78% across c and 80% along c, a contrast of 2 points.", "Between 0.5 and 5 eV, a small sphere of it in water absorbs with its most prominent peak at 4.28 eV, where its cross-section for each volume is 106 μm² per μm³ and ε is −2.5 + 3.8i. The sphere's plasmon needs ε₁ near −3.5 and a small ε₂."]}, "run_times": {"this_property": ["r²SCAN single point with independent-particle optics (8 atoms, 432 k-points, 115 bands, k·p interpolation between the k-points): 2.1 min on 4 vCPUs (Intel Xeon)."]}}